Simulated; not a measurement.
{"series": "Ions by the loss of NMe2 from BMeₙ(NMe2), in the gas", "what_changes": "the number of Me ligands, n", "about": "These values are gathered from the members' own records, and the series may have further members that aren't given here. A pair of members is compared in the methods that have both. The methods disagree on it if two put it in opposite orders, each by more than any stated margin, and it's otherwise too close to tell if one is within that margin. Signs are counted likewise. A percentage is null where the mean size is within the margin. Agreement between methods doesn't show that they're right.", "quantities": [{"quantity": "the threshold at 0 K of dissociative attachment, with the electron on what is lost, in eV", "methods_and_checks": ["A threshold is the least energy that an electron has to bring for the parts at rest, with no barrier or resonance calculated, and a negative one means that the step gives out energy. Single points in PySCF, in a triple-zeta basis with diffuse functions (quadruple zeta for CCSD(T)), on ωB97X-D3(BJ) structures, with a shared spin–orbit shift and, unless the value is vertical, zero-point energy. A member may never have been made. Each ion has the lowest form that any start reached. Other isomers weren't searched for, and may lie lower. Thresholds of attachment aren't checked against measurements."], "members": [{"member": "e⁻ + B(NMe2) → B + NMe2⁻", "ωB97M-V": 4.79, "PBE0-D3(BJ)": 4.7, "r²SCAN-D4": 4.57, "B2GP-PLYP-D3(BJ)": 4.68, "CCSD(T)": 4.62}, {"member": "e⁻ + BMe(NMe2) → BMe + NMe2⁻", "ωB97M-V": 3.55, "PBE0-D3(BJ)": 3.93, "r²SCAN-D4": 3.93, "B2GP-PLYP-D3(BJ)": 3.75, "CCSD(T)": 3.54}, {"member": "e⁻ + BMe2(NMe2) → BMe2 + NMe2⁻", "ωB97M-V": 4.84, "PBE0-D3(BJ)": 4.68, "r²SCAN-D4": 4.47, "B2GP-PLYP-D3(BJ)": 4.76, "CCSD(T)": 4.82}], "agreement": {"margin": 0.05, "all methods": {"on_each_member's_sign": {"agree": 3, "disagree": 0}, "on_each_pair's_order": {"agree": 2, "disagree": 1}}, "PBE0-D3(BJ) against ωB97M-V": {"on_each_member's_sign": {"agree": 3, "disagree": 0}, "on_each_pair's_order": {"agree": 2, "disagree": 0, "too_close_to_tell": 1}, "mean_difference": 0.0433, "mean_absolute_difference_as_percent_of_the_mean_size": 4.8, "mean_absolute_difference_in_changes_between_members_as_percent_of_their_mean_size": 41.9}, "r²SCAN-D4 against ωB97M-V": {"on_each_member's_sign": {"agree": 3, "disagree": 0}, "on_each_pair's_order": {"agree": 2, "disagree": 0, "too_close_to_tell": 1}, "mean_difference": -0.07, "mean_absolute_difference_as_percent_of_the_mean_size": 7.4, "mean_absolute_difference_in_changes_between_members_as_percent_of_their_mean_size": 58.1}, "B2GP-PLYP-D3(BJ) against ωB97M-V": {"on_each_member's_sign": {"agree": 3, "disagree": 0}, "on_each_pair's_order": {"agree": 2, "disagree": 0, "too_close_to_tell": 1}, "mean_difference": 0.00333, "mean_absolute_difference_as_percent_of_the_mean_size": 3.0, "mean_absolute_difference_in_changes_between_members_as_percent_of_their_mean_size": 24.0}, "CCSD(T) against ωB97M-V": {"on_each_member's_sign": {"agree": 3, "disagree": 0}, "on_each_pair's_order": {"agree": 2, "disagree": 0, "too_close_to_tell": 1}, "mean_difference": -0.0667, "mean_absolute_difference_as_percent_of_the_mean_size": 1.5, "mean_absolute_difference_in_changes_between_members_as_percent_of_their_mean_size": 12.4}}}, {"quantity": "the threshold at 0 K of dissociative ionisation, in eV", "methods_and_checks": ["A threshold is the least energy that an electron has to bring for the parts at rest, with no barrier or resonance calculated, and a negative one means that the step gives out energy. Single points in PySCF, in a triple-zeta basis with diffuse functions (quadruple zeta for CCSD(T)), on ωB97X-D3(BJ) structures, with a shared spin–orbit shift and, unless the value is vertical, zero-point energy. A member may never have been made. Each ion has the lowest form that any start reached. Other isomers weren't searched for, and may lie lower. The check that follows covers only the members that are marked as within it. On 16 measured thresholds of dissociative ionisation (of halomethanes, three hydrides and three carbonyls), ωB97M-V is off by a mean of 0.25 eV (2.1%), which passes the limit of 3% that was set beforehand, as do its trends."], "members": [{"member": "e⁻ + B(NMe2) → B⁺ + NMe2 + 2 e⁻", "ωB97M-V": 13.5, "PBE0-D3(BJ)": 13.75, "r²SCAN-D4": 13.73, "B2GP-PLYP-D3(BJ)": 13.6, "CCSD(T)": 13.37}, {"member": "e⁻ + BMe(NMe2) → BMe⁺ + NMe2 + 2 e⁻", "ωB97M-V": 12.81, "PBE0-D3(BJ)": 12.86, "r²SCAN-D4": 12.69, "B2GP-PLYP-D3(BJ)": 12.83, "CCSD(T)": 12.92}, {"member": "e⁻ + BMe2(NMe2) → BMe2⁺ + NMe2 + 2 e⁻", "ωB97M-V": 11.18, "PBE0-D3(BJ)": 11.16, "r²SCAN-D4": 10.98, "B2GP-PLYP-D3(BJ)": 11.22, "CCSD(T)": 11.4}], "agreement": {"margin": 0.05, "all methods": {"on_each_member's_sign": {"agree": 3, "disagree": 0}, "on_each_pair's_order": {"agree": 3, "disagree": 0}}, "PBE0-D3(BJ) against ωB97M-V": {"on_each_member's_sign": {"agree": 3, "disagree": 0}, "on_each_pair's_order": {"agree": 3, "disagree": 0}, "mean_difference": 0.0933, "mean_absolute_difference_as_percent_of_the_mean_size": 0.9, "mean_absolute_difference_in_changes_between_members_as_percent_of_their_mean_size": 11.6}, "r²SCAN-D4 against ωB97M-V": {"on_each_member's_sign": {"agree": 3, "disagree": 0}, "on_each_pair's_order": {"agree": 3, "disagree": 0}, "mean_difference": -0.03, "mean_absolute_difference_as_percent_of_the_mean_size": 1.5, "mean_absolute_difference_in_changes_between_members_as_percent_of_their_mean_size": 18.5}, "B2GP-PLYP-D3(BJ) against ωB97M-V": {"on_each_member's_sign": {"agree": 3, "disagree": 0}, "on_each_pair's_order": {"agree": 3, "disagree": 0}, "mean_difference": 0.0533, "mean_absolute_difference_as_percent_of_the_mean_size": 0.4, "mean_absolute_difference_in_changes_between_members_as_percent_of_their_mean_size": 3.4}, "CCSD(T) against ωB97M-V": {"on_each_member's_sign": {"agree": 3, "disagree": 0}, "on_each_pair's_order": {"agree": 3, "disagree": 0}, "mean_difference": 0.0667, "mean_absolute_difference_as_percent_of_the_mean_size": 1.2, "mean_absolute_difference_in_changes_between_members_as_percent_of_their_mean_size": 15.1}}}, {"quantity": "the threshold at 0 K of dissociative attachment, with the electron on what remains, in eV", "methods_and_checks": ["A threshold is the least energy that an electron has to bring for the parts at rest, with no barrier or resonance calculated, and a negative one means that the step gives out energy. Single points in PySCF, in a triple-zeta basis with diffuse functions (quadruple zeta for CCSD(T)), on ωB97X-D3(BJ) structures, with a shared spin–orbit shift and, unless the value is vertical, zero-point energy. A member may never have been made. Each ion has the lowest form that any start reached. Other isomers weren't searched for, and may lie lower. Thresholds of attachment aren't checked against measurements."], "members": [{"member": "e⁻ + B(NMe2) → B⁻ + NMe2", "ωB97M-V": 4.93, "PBE0-D3(BJ)": 4.64, "r²SCAN-D4": 4.4, "B2GP-PLYP-D3(BJ)": 4.91, "CCSD(T)": 4.88}, {"member": "e⁻ + BMe2(NMe2) → BMe2⁻ + NMe2", "ωB97M-V": 5.25, "PBE0-D3(BJ)": 5.2, "r²SCAN-D4": 5.03, "B2GP-PLYP-D3(BJ)": 5.27, "CCSD(T)": 5.17}], "agreement": {"margin": 0.05, "all methods": {"on_each_member's_sign": {"agree": 2, "disagree": 0}, "on_each_pair's_order": {"agree": 1, "disagree": 0}}, "PBE0-D3(BJ) against ωB97M-V": {"on_each_member's_sign": {"agree": 2, "disagree": 0}, "on_each_pair's_order": {"agree": 1, "disagree": 0}, "mean_difference": -0.17, "mean_absolute_difference_as_percent_of_the_mean_size": 3.3, "mean_absolute_difference_in_changes_between_members_as_percent_of_their_mean_size": 75.0}, "r²SCAN-D4 against ωB97M-V": {"on_each_member's_sign": {"agree": 2, "disagree": 0}, "on_each_pair's_order": {"agree": 1, "disagree": 0}, "mean_difference": -0.375, "mean_absolute_difference_as_percent_of_the_mean_size": 7.4, "mean_absolute_difference_in_changes_between_members_as_percent_of_their_mean_size": 96.9}, "B2GP-PLYP-D3(BJ) against ωB97M-V": {"on_each_member's_sign": {"agree": 2, "disagree": 0}, "on_each_pair's_order": {"agree": 1, "disagree": 0}, "mean_difference": 0.0, "mean_absolute_difference_as_percent_of_the_mean_size": 0.4, "mean_absolute_difference_in_changes_between_members_as_percent_of_their_mean_size": 12.5}, "CCSD(T) against ωB97M-V": {"on_each_member's_sign": {"agree": 2, "disagree": 0}, "on_each_pair's_order": {"agree": 1, "disagree": 0}, "mean_difference": -0.065, "mean_absolute_difference_as_percent_of_the_mean_size": 1.3, "mean_absolute_difference_in_changes_between_members_as_percent_of_their_mean_size": 9.4}}}]}